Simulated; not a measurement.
{"formula": "Ni5P2", "space_group": "P6_3cm", "property": "surface energy and work function", "of": {"face": "(0 0 0 1)", "terminations": ["3 Ni, with P at 0.47 Å beneath it as cut", "3 Ni, with 2 Ni at 0.41 Å beneath it as cut"]}, "method": {"name": "r²SCAN on a slab", "program": "dft", "known_error": "In our r²SCAN tests, work functions were 0.2 eV too low on average and up to 0.7 (37 faces of 16 crystals), and five elements' mean surface energies within 21% of measurement; compounds' are untested."}, "notes": ["The slab has no spin, so any moment that Ni would take up at the face is left out.", "The surface stress is rough: in our test on one face of a metal, it went from 0.8 to 1.9 N/m with the mesh and the thickness.", "The cut breaks 49.0 Ni–Ni (2.48 to 2.77 Å) and 21.8 Ni–P (2.25 to 2.44 Å) bonds per nm², for the two new faces together.", "The slab's two sides differ, so its energy and stress are their means, and any pair of numbers is in the order of the terminations.", "The slab is bare and stoichiometric. A learned potential (PET-OMat) chose its cut and starting positions, from which r²SCAN relaxed it, with its middle held. A reconstruction may have been missed, and no other thickness was tried."], "caution": "Some of these results are doubtful; see the notes after them.", "structure": {"cell": {"a": 6.515, "c": 12.131}, "sites": [["Ni", "2a", 0, 0, 0], ["Ni", "4b", "1/3", "2/3", 0.1385], ["Ni", "6c", 0.2332, 0, 0.1727], ["Ni", "6c", 0.3085, 0, 0.3804], ["Ni", "6c", 0.3826, 0, 0.7702], ["Ni", "6c", 0.383, 0, 0.9892], ["P", "2a", 0, 0, 0.3093], ["P", "4b", "1/3", "2/3", 0.3398], ["P", "6c", 0.3252, 0, 0.5734]], "relaxed_in": "r²SCAN", "starting_structure": "a calculated one from the Materials Project", "slab": {"atoms": 42, "thickness_A": 12.1, "surface_cell": {"a": 6.51, "b": 6.51, "gamma": 120.0}}}, "values": {"mean_surface_energy_J_per_m2": 1.73, "work_function_eV": [4.38, 4.68], "mean_tensile_surface_stress_averaged_over_directions_N_per_m": 1.7, "outer_atoms_move_out_from_slab_middle_A": [{"Ni": -0.17}, {"Ni": -0.09}]}, "ground_state": {"method": "r²SCAN", "program": "dft", "energy_above_hull_meV_per_atom": 17, "magnetic_order": "none"}, "notes_on_the_results": {"notes": ["Relaxed in a learned potential, the crystal itself gains a little by distorting, which may have lowered this surface energy by up to 0.09 J/m².", "Another cut of this face gives 1.55 J/m², as the mean of its two sides."]}, "run_times": {"this_property": ["The learned potential PET-OMat, first guess at the structure, which DFT may not use (42 atoms): 13 s on 4 vCPUs (AMD EPYC).", "The learned potential PET-OMat, screening and relaxations of candidate slabs, 5 runs: from 2.7 min (at most 112 atoms, 1 face) to 7.5 min (at most 112 atoms, 3 faces) on 16 vCPUs, summing to 21 min.", "r²SCAN relaxation in a fixed cell, 5 runs (cell with vacuum): from 19 s (42 atoms, 36 k-points, 5 steps) to 9.0 min (84 atoms, 18 k-points, 6 steps) on 16 vCPUs, summing to 16 min.", "r²SCAN single point, 8 runs: from 20 s (42 atoms, 81 k-points, cell with vacuum) to 8.8 min (84 atoms, 36 k-points, cell with vacuum) on 16 vCPUs, summing to 35 min.", "Together these used 19 vCPU-hours.", "These runs were for 5 cuts of its faces together."]}}